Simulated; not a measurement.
{"material": "amorphous Sc₀.₉La₀.₁O₀.₉₁N₀.₃₉ on GaN", "family": "amorphous insulators on GaN and silicon carbide", "design": {"channel": "GaN", "host": "Sc", "guest": "La", "share": 0.1, "nitrogen": 0.3}, "what": "one periodic stack of amorphous Sc₀.₉La₀.₁O₀.₉₁N₀.₃₉ and GaN(0001), with two interfaces", "formula": "Ga120La5Sc45H18N142O51", "method": "Quenched from the melt with the learned potential PET-MAD, and partly relaxed in r²SCAN with the channel's inner planes held. The barriers use this stack's line-up, HSE06 edges for the channel, and dielectric-dependent PBE0 edges for the vibrating glass. The channel is two mirrored halves, whose backs are capped with hydrogen and face each other across a gap.", "check_against_measurements": {"summary": "Barriers for holes were compared with 18 photoemission values from three groups, mostly of simple oxides on GaN. A change of insulator within one group's values was 0.63 eV off, against 1.03 eV for predicting no change, but among the metal oxides alone it was hardly better than predicting no change. Barriers for electrons failed the same check (1.6 eV off, no better than no change), and oxynitrides, the interface's own dipole and the other properties are unchecked.", "properties": {"barrier for holes": {"bar": "missed, with an error in a change of 0.63 eV, where 0.5 was allowed and predicting no change gives 1.03", "least_change_taken_as_resolved": "0.65 eV"}}, "failed": {"barrier for electrons": "an error in a change of 1.63 eV, against a bar of 0.50 and 1.60 for predicting no change"}}, "known_limit": "Against 12 measured cases on GaN and SiC, ten of this method's conduction edges were within about 0.8 eV, as often high as low. MgO's was about 3 eV too low, and that of an oxide of Al and Ti 1.5 eV too high. So a change in the barrier for electrons between insulators was no better than predicting none.", "caveats": ["By our own rule, a cell is partly crystallised if its cations' strongest Bragg peak is over half a perfect crystal's. Glassy ones have 0.15 to 0.4 of it, and some lie between.", "The hybrid's gaps of these glasses can miss those of real films by about 2 eV either way. Silica's is 9.9 eV against a measured 8.9 (Afanas'ev and Stesmans, 2000), and MgO's barriers on GaN are 2.3 eV for holes and 0.1 for electrons, against a measured 1.2 and 2.8 (Supardan and colleagues, 2019)."], "quench_ps": 13.8, "partly_crystallised": false, "strongest_bragg_peak_of_the_cations": 0.304, "barriers_ev": {"electrons": 1.059, "holes": -0.352}, "r2scan_gap_at_one_k_point_ev": 1.733, "largest_force_left_ev_angstrom": 0.06, "structure_from_learned_potential": {"lattice_angstrom": [[9.567, 5.524, 0.0], [-9.567, 5.524, 0.0], [0.0, 0.0, 47.171]], "sites_fractional": [["Ga", 0.0073, 0.5033, 0.5933], ["Ga", 0.1712, 0.8391, 0.5943], ["Ga", 0.0038, 0.0059, 0.5942], ["Ga", 0.1692, 0.3379, 0.5952], ["Ga", 0.3385, 0.6738, 0.594], ["Ga", 0.3366, 0.1712, 0.594], ["Ga", 0.5045, 0.505, 0.5926], ["Ga", 0.6701, 0.8388, 0.5943], ["Ga", 0.5044, 0.0051, 0.5962], ["Ga", 0.6721, 0.3373, 0.595], ["Ga", 0.8385, 0.6734, 0.593], ["Ga", 0.8391, 0.1739, 0.5974], ["N", 0.1713, 0.6728, 0.5811], ["N", 0.3391, 0.0053, 0.5814], ["N", 0.1703, 0.171, 0.581], ["N", 0.3368, 0.5046, 0.5809], ["N", 0.5051, 0.8407, 0.5811], ["N", 0.505, 0.3371, 0.5812], ["N", 0.671, 0.6724, 0.5808], ["N", 0.8369, 0.0065, 0.582], ["N", 0.6714, 0.1703, 0.5826], ["N", 0.8377, 0.5047, 0.5813], ["N", 0.0045, 0.8396, 0.5808], ["N", 0.0021, 0.3347, 0.5808], ["Ga", 0.1674, 0.6675, 0.5395], ["Ga", 0.3344, 0.0006, 0.5398], ["Ga", 0.1672, 0.1674, 0.5396], ["Ga", 0.3331, 0.5002, 0.5395], ["Ga", 0.5007, 0.8346, 0.5397], ["Ga", 0.5009, 0.3335, 0.5395], ["Ga", 0.6672, 0.6678, 0.5392], ["Ga", 0.8339, 0.0016, 0.5401], ["Ga", 0.6675, 0.1666, 0.5404], ["Ga", 0.8337, 0.5002, 0.5396], ["Ga", 0.001, 0.8346, 0.5394], ["Ga", 0.9998, 0.3325, 0.5397], ["N", 0.0, 0.5, 0.5262], ["N", 0.1667, 0.8333, 0.5262], ["N", 0.0, 0.0, 0.5262], ["N", 0.1667, 0.3333, 0.5262], ["N", 0.3333, 0.6667, 0.5262], ["N", 0.3333, 0.1667, 0.5262], ["N", 0.5, 0.5, 0.5262], ["N", 0.6667, 0.8333, 0.5262], ["N", 0.5, 0.0, 0.5262], ["N", 0.6667, 0.3333, 0.5262], ["N", 0.8333, 0.6667, 0.5262], ["N", 0.8333, 0.1667, 0.5262], ["Ga", 0.0, 0.5, 0.4847], ["Ga", 0.1667, 0.8333, 0.4847], ["Ga", 0.0, 0.0, 0.4847], ["Ga", 0.1667, 0.3333, 0.4847], ["Ga", 0.3333, 0.6667, 0.4847], ["Ga", 0.3333, 0.1667, 0.4847], ["Ga", 0.5, 0.5, 0.4847], ["Ga", 0.6667, 0.8333, 0.4847], ["Ga", 0.5, 0.0, 0.4847], ["Ga", 0.6667, 0.3333, 0.4847], ["Ga", 0.8333, 0.6667, 0.4847], ["Ga", 0.8333, 0.1667, 0.4847], ["N", 0.1667, 0.6667, 0.4711], ["N", 0.3333, 1.0, 0.4711], ["N", 0.1667, 0.1667, 0.4711], ["N", 0.3333, 0.5, 0.4711], ["N", 0.5, 0.8333, 0.4711], ["N", 0.5, 0.3333, 0.4711], ["N", 0.6667, 0.6667, 0.4711], ["N", 0.8333, 1.0, 0.4711], ["N", 0.6667, 0.1667, 0.4711], ["N", 0.8333, 0.5, 0.4711], ["N", 0.0, 0.8333, 0.4711], ["N", 1.0, 0.3333, 0.4711], ["Ga", 0.1667, 0.6667, 0.4296], ["Ga", 0.3333, 1.0, 0.4296], ["Ga", 0.1667, 0.1667, 0.4296], ["Ga", 0.3333, 0.5, 0.4296], ["Ga", 0.5, 0.8333, 0.4296], ["Ga", 0.5, 0.3333, 0.4296], ["Ga", 0.6667, 0.6667, 0.4296], ["Ga", 0.8333, 1.0, 0.4296], ["Ga", 0.6667, 0.1667, 0.4296], ["Ga", 0.8333, 0.5, 0.4296], ["Ga", 0.0, 0.8333, 0.4296], ["Ga", 1.0, 0.3333, 0.4296], ["N", 0.0, 0.5, 0.4161], ["N", 0.1667, 0.8333, 0.4161], ["N", 0.0, 0.0, 0.4161], ["N", 0.1667, 0.3333, 0.4161], ["N", 0.3333, 0.6667, 0.4161], ["N", 0.3333, 0.1667, 0.4161], ["N", 0.5, 0.5, 0.4161], ["N", 0.6667, 0.8333, 0.4161], ["N", 0.5, 0.0, 0.4161], ["N", 0.6667, 0.3333, 0.4161], ["N", 0.8333, 0.6667, 0.4161], ["N", 0.8333, 0.1667, 0.4161], ["Ga", 0.0, 0.5, 0.3746], ["Ga", 0.1667, 0.8333, 0.3746], ["Ga", 0.0, 0.0, 0.3746], ["Ga", 0.1667, 0.3333, 0.3746], ["Ga", 0.3333, 0.6667, 0.3746], ["Ga", 0.3333, 0.1667, 0.3746], ["Ga", 0.5, 0.5, 0.3746], ["Ga", 0.6667, 0.8333, 0.3746], ["Ga", 0.5, 0.0, 0.3746], ["Ga", 0.6667, 0.3333, 0.3746], ["Ga", 0.8333, 0.6667, 0.3746], ["Ga", 0.8333, 0.1667, 0.3746], ["N", 0.1667, 0.6667, 0.361], ["N", 0.3333, 1.0, 0.361], ["N", 0.1667, 0.1667, 0.361], ["N", 0.3333, 0.5, 0.361], ["N", 0.5, 0.8333, 0.361], ["N", 0.5, 0.3333, 0.361], ["N", 0.6667, 0.6667, 0.361], ["N", 0.8333, 1.0, 0.361], ["N", 0.6667, 0.1667, 0.361], ["N", 0.8333, 0.5, 0.361], ["N", 0.0, 0.8333, 0.361], ["N", 1.0, 0.3333, 0.361], ["H", 0.3333, 1.0, 0.3394], ["H", 0.1667, 0.1667, 0.3394], ["H", 0.3333, 0.5, 0.3394], ["H", 0.5, 0.8333, 0.3394], ["H", 0.6667, 0.6667, 0.3394], ["H", 0.6667, 0.1667, 0.3394], ["H", 0.8333, 0.5, 0.3394], ["H", 0.0, 0.8333, 0.3394], ["H", 1.0, 0.3333, 0.3394], ["Ga", 0.9984, 0.5008, 0.9997], ["Ga", 0.1693, 0.8277, 0.9992], ["Ga", 0.9982, 0.9976, 0.0084], ["Ga", 0.1623, 0.3326, 0.0007], ["Ga", 0.3306, 0.6603, 0.9977], ["Ga", 0.332, 0.1619, 0.9991], ["Ga", 0.4946, 0.4948, 0.9994], ["Ga", 0.6628, 0.8293, 0.9999], ["Ga", 0.498, 0.9952, 0.9993], ["Ga", 0.6646, 0.3315, 0.9999], ["Ga", 0.829, 0.6629, 0.0], ["Ga", 0.8305, 0.1654, 0.9985], ["N", 0.1663, 0.6628, 0.0143], ["N", 0.3329, 0.9978, 0.0132], ["N", 0.1667, 0.1648, 0.0137], ["N", 0.3307, 0.4951, 0.0135], ["N", 0.4978, 0.8303, 0.0133], ["N", 0.4968, 0.3291, 0.0131], ["N", 0.6633, 0.6628, 0.0133], ["N", 0.8306, 0.9987, 0.0132], ["N", 0.6641, 0.1639, 0.0128], ["N", 0.8292, 0.4985, 0.0136], ["N", 0.9982, 0.8292, 0.0133], ["N", 0.9944, 0.3303, 0.0139], ["Ga", 0.1673, 0.6659, 0.0549], ["Ga", 0.3337, 0.9997, 0.0547], ["Ga", 0.1694, 0.1689, 0.056], ["Ga", 0.3336, 0.5006, 0.0548], ["Ga", 0.4987, 0.8326, 0.0546], ["Ga", 0.4999, 0.3332, 0.0547], ["Ga", 0.666, 0.6659, 0.0549], ["Ga", 0.8306, 0.0002, 0.0558], ["Ga", 0.666, 0.1662, 0.0546], ["Ga", 0.8331, 0.4995, 0.055], ["Ga", 0.0001, 0.8303, 0.0559], ["Ga", 0.9991, 0.3332, 0.0549], ["N", 0.0, 0.5, 0.0686], ["N", 0.1667, 0.8333, 0.0686], ["N", 0.0, 0.0, 0.0686], ["N", 0.1667, 0.3333, 0.0686], ["N", 0.3333, 0.6667, 0.0686], ["N", 0.3333, 0.1667, 0.0686], ["N", 0.5, 0.5, 0.0686], ["N", 0.6667, 0.8333, 0.0686], ["N", 0.5, 0.0, 0.0686], ["N", 0.6667, 0.3333, 0.0686], ["N", 0.8333, 0.6667, 0.0686], ["N", 0.8333, 0.1667, 0.0686], ["Ga", 0.0, 0.5, 0.1101], ["Ga", 0.1667, 0.8333, 0.1101], ["Ga", 0.0, 0.0, 0.1101], ["Ga", 0.1667, 0.3333, 0.1101], ["Ga", 0.3333, 0.6667, 0.1101], ["Ga", 0.3333, 0.1667, 0.1101], ["Ga", 0.5, 0.5, 0.1101], ["Ga", 0.6667, 0.8333, 0.1101], ["Ga", 0.5, 0.0, 0.1101], ["Ga", 0.6667, 0.3333, 0.1101], ["Ga", 0.8333, 0.6667, 0.1101], ["Ga", 0.8333, 0.1667, 0.1101], ["N", 0.1667, 0.6667, 0.1237], ["N", 0.3333, 1.0, 0.1237], ["N", 0.1667, 0.1667, 0.1237], ["N", 0.3333, 0.5, 0.1237], ["N", 0.5, 0.8333, 0.1237], ["N", 0.5, 0.3333, 0.1237], ["N", 0.6667, 0.6667, 0.1237], ["N", 0.8333, 1.0, 0.1237], ["N", 0.6667, 0.1667, 0.1237], ["N", 0.8333, 0.5, 0.1237], ["N", 0.0, 0.8333, 0.1237], ["N", 1.0, 0.3333, 0.1237], ["Ga", 0.1667, 0.6667, 0.1652], ["Ga", 0.3333, 1.0, 0.1652], ["Ga", 0.1667, 0.1667, 0.1652], ["Ga", 0.3333, 0.5, 0.1652], ["Ga", 0.5, 0.8333, 0.1652], ["Ga", 0.5, 0.3333, 0.1652], ["Ga", 0.6667, 0.6667, 0.1652], ["Ga", 0.8333, 1.0, 0.1652], ["Ga", 0.6667, 0.1667, 0.1652], ["Ga", 0.8333, 0.5, 0.1652], ["Ga", 0.0, 0.8333, 0.1652], ["Ga", 1.0, 0.3333, 0.1652], ["N", 0.0, 0.5, 0.1787], ["N", 0.1667, 0.8333, 0.1787], ["N", 0.0, 0.0, 0.1787], ["N", 0.1667, 0.3333, 0.1787], ["N", 0.3333, 0.6667, 0.1787], ["N", 0.3333, 0.1667, 0.1787], ["N", 0.5, 0.5, 0.1787], ["N", 0.6667, 0.8333, 0.1787], ["N", 0.5, 0.0, 0.1787], ["N", 0.6667, 0.3333, 0.1787], ["N", 0.8333, 0.6667, 0.1787], ["N", 0.8333, 0.1667, 0.1787], ["Ga", 0.0, 0.5, 0.2202], ["Ga", 0.1667, 0.8333, 0.2202], ["Ga", 0.0, 0.0, 0.2202], ["Ga", 0.1667, 0.3333, 0.2202], ["Ga", 0.3333, 0.6667, 0.2202], ["Ga", 0.3333, 0.1667, 0.2202], ["Ga", 0.5, 0.5, 0.2202], ["Ga", 0.6667, 0.8333, 0.2202], ["Ga", 0.5, 0.0, 0.2202], ["Ga", 0.6667, 0.3333, 0.2202], ["Ga", 0.8333, 0.6667, 0.2202], ["Ga", 0.8333, 0.1667, 0.2202], ["N", 0.1667, 0.6667, 0.2338], ["N", 0.3333, 1.0, 0.2338], ["N", 0.1667, 0.1667, 0.2338], ["N", 0.3333, 0.5, 0.2338], ["N", 0.5, 0.8333, 0.2338], ["N", 0.5, 0.3333, 0.2338], ["N", 0.6667, 0.6667, 0.2338], ["N", 0.8333, 1.0, 0.2338], ["N", 0.6667, 0.1667, 0.2338], ["N", 0.8333, 0.5, 0.2338], ["N", 0.0, 0.8333, 0.2338], ["N", 1.0, 0.3333, 0.2338], ["H", 0.3333, 1.0, 0.2554], ["H", 0.1667, 0.1667, 0.2554], ["H", 0.3333, 0.5, 0.2554], ["H", 0.5, 0.8333, 0.2554], ["H", 0.6667, 0.6667, 0.2554], ["H", 0.6667, 0.1667, 0.2554], ["H", 0.8333, 0.5, 0.2554], ["H", 0.0, 0.8333, 0.2554], ["H", 1.0, 0.3333, 0.2554], ["Sc", 0.6067, 0.305, 0.818], ["O", 0.5069, 0.9979, 0.9588], ["O", 0.4749, 0.1816, 0.6828], ["Sc", 0.3245, 0.1917, 0.7081], ["La", 0.3523, 0.5135, 0.8969], ["Sc", 0.6581, 0.1739, 0.9362], ["N", 0.6764, 0.9715, 0.6854], ["N", 0.2143, 0.2035, 0.8096], ["Sc", 0.7362, 0.0946, 0.7596], ["O", 0.0069, 0.4955, 0.6323], ["N", 0.2455, 0.3215, 0.7381], ["O", 0.1309, 0.3037, 0.9626], ["Sc", 0.6884, 0.8401, 0.7154], ["Sc", 0.0668, 0.8743, 0.7179], ["N", 0.9148, 0.9756, 0.8102], ["N", 0.6857, 0.2146, 0.7884], ["O", 0.681, 0.3495, 0.6349], ["Sc", 0.9201, 0.8814, 0.7712], ["Sc", 0.9585, 0.651, 0.8211], ["N", 0.1468, 0.9639, 0.9109], ["O", 0.8323, 0.9863, 0.7424], ["Sc", 0.0149, 0.8081, 0.938], ["O", 0.5153, 0.3667, 0.7864], ["N", 0.3893, 0.1274, 0.7429], ["Sc", 0.8409, 0.0098, 0.6599], ["O", 0.1235, 0.461, 0.9096], ["O", 0.0926, 0.0356, 0.7478], ["La", 0.9631, 0.424, 0.8715], ["La", 0.6906, 0.1874, 0.6772], ["Sc", 0.3806, 0.3991, 0.8235], ["O", 0.5171, 0.5119, 0.6328], ["O", 0.0079, 0.0122, 0.6345], ["O", 0.8279, 0.6694, 0.9593], ["Sc", 0.8295, 0.4983, 0.9352], ["N", 0.3357, 0.6563, 0.9584], ["O", 0.3266, 0.1609, 0.9595], ["Sc", 0.1699, 0.4475, 0.7672], ["Sc", 0.3338, 0.0049, 0.6575], ["Sc", 0.1936, 0.6826, 0.7002], ["N", 0.2664, 0.6108, 0.7384], ["O", 0.6614, 0.3309, 0.9594], ["N", 0.1716, 0.8272, 0.96], ["Sc", 0.7846, 0.7927, 0.832], ["Sc", 0.5898, 0.2613, 0.7557], ["La", 0.2865, 0.6602, 0.8283], ["N", 0.798, 0.4538, 0.8348], ["N", 0.0718, 0.5589, 0.7929], ["N", 0.3297, 0.2957, 0.9056], ["O", 0.5483, 0.6389, 0.7401], ["Sc", 0.1691, 0.1807, 0.6559], ["N", 0.1735, 0.3452, 0.6348], ["N", 0.1754, 0.0225, 0.6843], ["O", 0.5013, 0.0039, 0.6363], ["Sc", 0.6469, 0.6547, 0.9399], ["Sc", 0.5161, 0.3503, 0.6561], ["O", 0.2509, 0.988, 0.8533], ["O", 0.1018, 0.6523, 0.8528], ["Sc", 0.0167, 0.182, 0.8084], ["O", 0.3574, 0.8052, 0.7895], ["O", 0.8845, 0.4051, 0.684], ["O", 0.367, 0.8684, 0.6861], ["O", 0.364, 0.6858, 0.6327], ["Sc", 0.4393, 0.9775, 0.7256], ["Sc", 0.6632, 0.5023, 0.8662], ["O", 0.6508, 0.1549, 0.729], ["Sc", 0.028, 0.1671, 0.7313], ["Sc", 0.1092, 0.8188, 0.8772], ["Sc", 0.3543, 0.5078, 0.7139], ["Sc", 0.1097, 0.9779, 0.8245], ["O", 0.7806, 0.6921, 0.7959], ["O", 0.8211, 0.1645, 0.9589], ["O", 0.2873, 0.4748, 0.8499], ["O", 0.8346, 0.8371, 0.681], ["O", 0.512, 0.667, 0.6813], ["O", 0.8289, 0.3302, 0.9137], ["Sc", 0.6728, 0.5819, 0.7618], ["Sc", 0.3441, 0.5162, 0.6516], ["O", 0.0823, 0.8399, 0.7929], ["Sc", 0.4908, 0.8137, 0.9387], ["O", 0.343, 0.1801, 0.634], ["O", 0.9548, 0.2902, 0.833], ["O", 0.6644, 0.8225, 0.9611], ["O", 0.5507, 0.7093, 0.9115], ["Sc", 0.2842, 0.2026, 0.7684], ["N", 0.0171, 0.7028, 0.6875], ["N", 0.9541, 0.7953, 0.8489], ["O", 0.2136, 0.8306, 0.7319], ["O", 0.3302, 0.814, 0.9128], ["O", 0.8496, 0.6848, 0.633], ["O", 0.6647, 0.5067, 0.9113], ["O", 0.6907, 0.5166, 0.6777], ["O", 0.7005, 0.4471, 0.7393], ["Sc", 0.1756, 0.6554, 0.9376], ["O", 0.1748, 0.8634, 0.6332], ["O", 0.21, 0.5149, 0.6831], ["O", 0.9909, 0.6571, 0.9105], ["N", 0.4924, 0.3273, 0.8497], ["O", 0.8489, 0.1803, 0.6377], ["O", 0.0099, 0.1832, 0.6849], ["Sc", 0.8915, 0.3594, 0.8001], ["Sc", 0.8313, 0.5744, 0.7103], ["Sc", 0.4394, 0.7138, 0.7636], ["Sc", 0.0151, 0.8462, 0.6573], ["Sc", 0.3714, 0.166, 0.8784], ["Sc", 0.8657, 0.5208, 0.6522], ["O", 0.5581, 0.8998, 0.7447], ["Sc", 0.6795, 0.6786, 0.6574], ["Sc", 0.3312, 0.9817, 0.9332], ["O", 0.35, 0.5404, 0.7929], ["O", 0.5051, 0.4872, 0.96], ["Sc", 0.0283, 0.3615, 0.6604], ["O", 0.6775, 0.8423, 0.634], ["O", 0.6103, 0.63, 0.8498], ["O", 0.3566, 0.3562, 0.6805], ["La", 0.1438, 0.1555, 0.9305], ["Sc", 0.1764, 0.747, 0.7712], ["N", 0.8617, 0.7337, 0.7378], ["Sc", 0.5095, 0.8425, 0.6593], ["Sc", 0.9891, 0.3424, 0.9426], ["N", 0.9869, 0.5021, 0.9602], ["N", 0.97, 0.2549, 0.7687], ["Sc", 0.4878, 0.3216, 0.9341], ["N", 0.4946, 0.1583, 0.9113]]}, "structure_after_r2scan": {"lattice_angstrom": [[9.567, 5.524, 0.0], [-9.567, 5.524, 0.0], [0.0, 0.0, 47.171]], "sites_fractional": [["Ga", 0.0062, 0.5021, 0.5938], ["Ga", 0.1705, 0.8377, 0.5946], ["Ga", 0.0029, 0.0041, 0.5944], ["Ga", 0.1684, 0.3369, 0.5954], ["Ga", 0.3385, 0.6727, 0.5942], ["Ga", 0.3357, 0.1697, 0.5942], ["Ga", 0.5033, 0.5035, 0.593], ["Ga", 0.6696, 0.8379, 0.5946], ["Ga", 0.504, 0.0038, 0.5966], ["Ga", 0.6709, 0.336, 0.5953], ["Ga", 0.8377, 0.6715, 0.5932], ["Ga", 0.8385, 0.1726, 0.5976], ["N", 0.1709, 0.6715, 0.5812], ["N", 0.3387, 0.0041, 0.5815], ["N", 0.1696, 0.1696, 0.5811], ["N", 0.3366, 0.5039, 0.5808], ["N", 0.505, 0.8401, 0.5811], ["N", 0.5042, 0.336, 0.5813], ["N", 0.6704, 0.6714, 0.5809], ["N", 0.8365, 0.0056, 0.582], ["N", 0.6709, 0.1694, 0.5826], ["N", 0.8368, 0.5031, 0.5813], ["N", 0.0038, 0.8381, 0.5808], ["N", 0.0012, 0.3339, 0.5809], ["Ga", 0.1673, 0.6674, 0.5398], ["Ga", 0.3347, 0.0006, 0.5401], ["Ga", 0.1671, 0.1673, 0.5399], ["Ga", 0.3331, 0.5002, 0.5397], ["Ga", 0.5008, 0.8347, 0.5399], ["Ga", 0.5007, 0.3334, 0.5398], ["Ga", 0.6672, 0.6677, 0.5395], ["Ga", 0.8339, 0.0015, 0.5403], ["Ga", 0.6675, 0.1666, 0.5407], ["Ga", 0.8336, 0.5, 0.5398], ["Ga", 0.0009, 0.8344, 0.5396], ["Ga", 0.9997, 0.3325, 0.5399], ["N", 0.0, 0.5, 0.5262], ["N", 0.1667, 0.8333, 0.5262], ["N", 0.0, 0.0, 0.5262], ["N", 0.1667, 0.3333, 0.5262], ["N", 0.3333, 0.6667, 0.5262], ["N", 0.3333, 0.1667, 0.5262], ["N", 0.5, 0.5, 0.5262], ["N", 0.6667, 0.8333, 0.5262], ["N", 0.5, 0.0, 0.5262], ["N", 0.6667, 0.3333, 0.5262], ["N", 0.8333, 0.6667, 0.5262], ["N", 0.8333, 0.1667, 0.5262], ["Ga", 0.0, 0.5, 0.4847], ["Ga", 0.1667, 0.8333, 0.4847], ["Ga", 0.0, 0.0, 0.4847], ["Ga", 0.1667, 0.3333, 0.4847], ["Ga", 0.3333, 0.6667, 0.4847], ["Ga", 0.3333, 0.1667, 0.4847], ["Ga", 0.5, 0.5, 0.4847], ["Ga", 0.6667, 0.8333, 0.4847], ["Ga", 0.5, 0.0, 0.4847], ["Ga", 0.6667, 0.3333, 0.4847], ["Ga", 0.8333, 0.6667, 0.4847], ["Ga", 0.8333, 0.1667, 0.4847], ["N", 0.1667, 0.6667, 0.4711], ["N", 0.3333, 1.0, 0.4711], ["N", 0.1667, 0.1667, 0.4711], ["N", 0.3333, 0.5, 0.4711], ["N", 0.5, 0.8333, 0.4711], ["N", 0.5, 0.3333, 0.4711], ["N", 0.6667, 0.6667, 0.4711], ["N", 0.8333, 1.0, 0.4711], ["N", 0.6667, 0.1667, 0.4711], ["N", 0.8333, 0.5, 0.4711], ["N", 0.0, 0.8333, 0.4711], ["N", 1.0, 0.3333, 0.4711], ["Ga", 0.1667, 0.6667, 0.4296], ["Ga", 0.3333, 1.0, 0.4296], ["Ga", 0.1667, 0.1667, 0.4296], ["Ga", 0.3333, 0.5, 0.4296], ["Ga", 0.5, 0.8333, 0.4296], ["Ga", 0.5, 0.3333, 0.4296], ["Ga", 0.6667, 0.6667, 0.4296], ["Ga", 0.8333, 1.0, 0.4296], ["Ga", 0.6667, 0.1667, 0.4296], ["Ga", 0.8333, 0.5, 0.4296], ["Ga", 0.0, 0.8333, 0.4296], ["Ga", 1.0, 0.3333, 0.4296], ["N", 0.0, 0.5, 0.4161], ["N", 0.1667, 0.8333, 0.4161], ["N", 0.0, 0.0, 0.4161], ["N", 0.1667, 0.3333, 0.4161], ["N", 0.3333, 0.6667, 0.4161], ["N", 0.3333, 0.1667, 0.4161], ["N", 0.5, 0.5, 0.4161], ["N", 0.6667, 0.8333, 0.4161], ["N", 0.5, 0.0, 0.4161], ["N", 0.6667, 0.3333, 0.4161], ["N", 0.8333, 0.6667, 0.4161], ["N", 0.8333, 0.1667, 0.4161], ["Ga", 0.0, 0.5, 0.3746], ["Ga", 0.1667, 0.8333, 0.3746], ["Ga", 0.0, 0.0, 0.3746], ["Ga", 0.1667, 0.3333, 0.3746], ["Ga", 0.3333, 0.6667, 0.3746], ["Ga", 0.3333, 0.1667, 0.3746], ["Ga", 0.5, 0.5, 0.3746], ["Ga", 0.6667, 0.8333, 0.3746], ["Ga", 0.5, 0.0, 0.3746], ["Ga", 0.6667, 0.3333, 0.3746], ["Ga", 0.8333, 0.6667, 0.3746], ["Ga", 0.8333, 0.1667, 0.3746], ["N", 0.1667, 0.6667, 0.361], ["N", 0.3333, 1.0, 0.361], ["N", 0.1667, 0.1667, 0.361], ["N", 0.3333, 0.5, 0.361], ["N", 0.5, 0.8333, 0.361], ["N", 0.5, 0.3333, 0.361], ["N", 0.6667, 0.6667, 0.361], ["N", 0.8333, 1.0, 0.361], ["N", 0.6667, 0.1667, 0.361], ["N", 0.8333, 0.5, 0.361], ["N", 0.0, 0.8333, 0.361], ["N", 1.0, 0.3333, 0.361], ["H", 0.3333, 1.0, 0.3394], ["H", 0.1667, 0.1667, 0.3394], ["H", 0.3333, 0.5, 0.3394], ["H", 0.5, 0.8333, 0.3394], ["H", 0.6667, 0.6667, 0.3394], ["H", 0.6667, 0.1667, 0.3394], ["H", 0.8333, 0.5, 0.3394], ["H", 0.0, 0.8333, 0.3394], ["H", 1.0, 0.3333, 0.3394], ["Ga", 0.9967, 0.4998, 0.9994], ["Ga", 0.1679, 0.8264, 0.999], ["Ga", 0.9973, 0.9977, 0.0084], ["Ga", 0.1607, 0.3316, 0.0003], ["Ga", 0.3285, 0.6589, 0.9976], ["Ga", 0.3305, 0.1609, 0.999], ["Ga", 0.4931, 0.4938, 0.9993], ["Ga", 0.6615, 0.8284, 0.9996], ["Ga", 0.497, 0.9947, 0.9992], ["Ga", 0.6629, 0.3307, 0.9998], ["Ga", 0.8271, 0.662, 0.9999], ["Ga", 0.829, 0.1647, 0.9985], ["N", 0.1649, 0.6617, 0.0143], ["N", 0.3319, 0.9969, 0.0133], ["N", 0.1661, 0.1647, 0.0138], ["N", 0.3294, 0.4938, 0.0136], ["N", 0.4967, 0.8296, 0.0133], ["N", 0.4955, 0.3282, 0.0131], ["N", 0.6619, 0.662, 0.0134], ["N", 0.8291, 0.9979, 0.0133], ["N", 0.6629, 0.1636, 0.0129], ["N", 0.8276, 0.4979, 0.0136], ["N", 0.9967, 0.8287, 0.0132], ["N", 0.9934, 0.3297, 0.0139], ["Ga", 0.167, 0.6656, 0.0547], ["Ga", 0.3337, 0.9997, 0.0545], ["Ga", 0.1694, 0.1692, 0.0557], ["Ga", 0.3333, 0.5003, 0.0546], ["Ga", 0.4985, 0.8325, 0.0544], ["Ga", 0.4998, 0.3331, 0.0545], ["Ga", 0.6657, 0.6657, 0.0547], ["Ga", 0.8302, 0.0001, 0.0556], ["Ga", 0.6658, 0.1662, 0.0544], ["Ga", 0.8328, 0.4993, 0.0548], ["Ga", 0.0, 0.8302, 0.0556], ["Ga", 0.999, 0.3334, 0.0547], ["N", 0.0, 0.5, 0.0686], ["N", 0.1667, 0.8333, 0.0686], ["N", 0.0, 0.0, 0.0686], ["N", 0.1667, 0.3333, 0.0686], ["N", 0.3333, 0.6667, 0.0686], ["N", 0.3333, 0.1667, 0.0686], ["N", 0.5, 0.5, 0.0686], ["N", 0.6667, 0.8333, 0.0686], ["N", 0.5, 0.0, 0.0686], ["N", 0.6667, 0.3333, 0.0686], ["N", 0.8333, 0.6667, 0.0686], ["N", 0.8333, 0.1667, 0.0686], ["Ga", 0.0, 0.5, 0.1101], ["Ga", 0.1667, 0.8333, 0.1101], ["Ga", 0.0, 0.0, 0.1101], ["Ga", 0.1667, 0.3333, 0.1101], ["Ga", 0.3333, 0.6667, 0.1101], ["Ga", 0.3333, 0.1667, 0.1101], ["Ga", 0.5, 0.5, 0.1101], ["Ga", 0.6667, 0.8333, 0.1101], ["Ga", 0.5, 0.0, 0.1101], ["Ga", 0.6667, 0.3333, 0.1101], ["Ga", 0.8333, 0.6667, 0.1101], ["Ga", 0.8333, 0.1667, 0.1101], ["N", 0.1667, 0.6667, 0.1237], ["N", 0.3333, 1.0, 0.1237], ["N", 0.1667, 0.1667, 0.1237], ["N", 0.3333, 0.5, 0.1237], ["N", 0.5, 0.8333, 0.1237], ["N", 0.5, 0.3333, 0.1237], ["N", 0.6667, 0.6667, 0.1237], ["N", 0.8333, 1.0, 0.1237], ["N", 0.6667, 0.1667, 0.1237], ["N", 0.8333, 0.5, 0.1237], ["N", 0.0, 0.8333, 0.1237], ["N", 1.0, 0.3333, 0.1237], ["Ga", 0.1667, 0.6667, 0.1652], ["Ga", 0.3333, 1.0, 0.1652], ["Ga", 0.1667, 0.1667, 0.1652], ["Ga", 0.3333, 0.5, 0.1652], ["Ga", 0.5, 0.8333, 0.1652], ["Ga", 0.5, 0.3333, 0.1652], ["Ga", 0.6667, 0.6667, 0.1652], ["Ga", 0.8333, 1.0, 0.1652], ["Ga", 0.6667, 0.1667, 0.1652], ["Ga", 0.8333, 0.5, 0.1652], ["Ga", 0.0, 0.8333, 0.1652], ["Ga", 1.0, 0.3333, 0.1652], ["N", 0.0, 0.5, 0.1787], ["N", 0.1667, 0.8333, 0.1787], ["N", 0.0, 0.0, 0.1787], ["N", 0.1667, 0.3333, 0.1787], ["N", 0.3333, 0.6667, 0.1787], ["N", 0.3333, 0.1667, 0.1787], ["N", 0.5, 0.5, 0.1787], ["N", 0.6667, 0.8333, 0.1787], ["N", 0.5, 0.0, 0.1787], ["N", 0.6667, 0.3333, 0.1787], ["N", 0.8333, 0.6667, 0.1787], ["N", 0.8333, 0.1667, 0.1787], ["Ga", 0.0, 0.5, 0.2202], ["Ga", 0.1667, 0.8333, 0.2202], ["Ga", 0.0, 0.0, 0.2202], ["Ga", 0.1667, 0.3333, 0.2202], ["Ga", 0.3333, 0.6667, 0.2202], ["Ga", 0.3333, 0.1667, 0.2202], ["Ga", 0.5, 0.5, 0.2202], ["Ga", 0.6667, 0.8333, 0.2202], ["Ga", 0.5, 0.0, 0.2202], ["Ga", 0.6667, 0.3333, 0.2202], ["Ga", 0.8333, 0.6667, 0.2202], ["Ga", 0.8333, 0.1667, 0.2202], ["N", 0.1667, 0.6667, 0.2338], ["N", 0.3333, 1.0, 0.2338], ["N", 0.1667, 0.1667, 0.2338], ["N", 0.3333, 0.5, 0.2338], ["N", 0.5, 0.8333, 0.2338], ["N", 0.5, 0.3333, 0.2338], ["N", 0.6667, 0.6667, 0.2338], ["N", 0.8333, 1.0, 0.2338], ["N", 0.6667, 0.1667, 0.2338], ["N", 0.8333, 0.5, 0.2338], ["N", 0.0, 0.8333, 0.2338], ["N", 1.0, 0.3333, 0.2338], ["H", 0.3333, 1.0, 0.2554], ["H", 0.1667, 0.1667, 0.2554], ["H", 0.3333, 0.5, 0.2554], ["H", 0.5, 0.8333, 0.2554], ["H", 0.6667, 0.6667, 0.2554], ["H", 0.6667, 0.1667, 0.2554], ["H", 0.8333, 0.5, 0.2554], ["H", 0.0, 0.8333, 0.2554], ["H", 1.0, 0.3333, 0.2554], ["Sc", 0.5925, 0.2964, 0.8178], ["O", 0.5024, 0.9943, 0.9592], ["O", 0.4669, 0.1771, 0.6831], ["Sc", 0.3154, 0.1867, 0.7083], ["La", 0.3451, 0.5077, 0.8969], ["Sc", 0.6521, 0.1707, 0.9364], ["N", 0.6735, 0.9654, 0.6859], ["N", 0.202, 0.1985, 0.8096], ["Sc", 0.7239, 0.0873, 0.7595], ["O", 0.0016, 0.4924, 0.6325], ["N", 0.2367, 0.3187, 0.7384], ["O", 0.1234, 0.298, 0.9626], ["Sc", 0.6887, 0.8308, 0.716], ["Sc", 0.0583, 0.8725, 0.7178], ["N", 0.9002, 0.9699, 0.8098], ["N", 0.6727, 0.2068, 0.7882], ["O", 0.6758, 0.3467, 0.635], ["Sc", 0.9122, 0.8788, 0.7713], ["Sc", 0.9435, 0.6455, 0.8205], ["N", 0.1416, 0.958, 0.9113], ["O", 0.8247, 0.9828, 0.7426], ["Sc", 0.0096, 0.8019, 0.9381], ["O", 0.5042, 0.3616, 0.7861], ["N", 0.3811, 0.1236, 0.7431], ["Sc", 0.8379, 0.006, 0.6603], ["O", 0.1154, 0.4566, 0.9094], ["O", 0.0853, 0.032, 0.7474], ["La", 0.9515, 0.4192, 0.8711], ["La", 0.6832, 0.1806, 0.6774], ["Sc", 0.3683, 0.3947, 0.8239], ["O", 0.5125, 0.508, 0.6327], ["O", 0.0048, 0.008, 0.6343], ["O", 0.8233, 0.6665, 0.9594], ["Sc", 0.8224, 0.4938, 0.9349], ["N", 0.3296, 0.6514, 0.9585], ["O", 0.3216, 0.1559, 0.9596], ["Sc", 0.1586, 0.4444, 0.7674], ["Sc", 0.3295, 0.0004, 0.6578], ["Sc", 0.1874, 0.68, 0.7006], ["N", 0.2579, 0.6083, 0.7387], ["O", 0.6553, 0.3276, 0.9596], ["N", 0.167, 0.8215, 0.96], ["Sc", 0.7721, 0.7871, 0.8318], ["Sc", 0.583, 0.2585, 0.7554], ["La", 0.2718, 0.6526, 0.8286], ["N", 0.7838, 0.4473, 0.8347], ["N", 0.0588, 0.5552, 0.7928], ["N", 0.3213, 0.2889, 0.9058], ["O", 0.5385, 0.6341, 0.7407], ["Sc", 0.1639, 0.1764, 0.6559], ["N", 0.1707, 0.3425, 0.6348], ["N", 0.169, 0.0166, 0.684], ["O", 0.4984, 0.0003, 0.6365], ["Sc", 0.6422, 0.6506, 0.9395], ["Sc", 0.5101, 0.346, 0.6566], ["O", 0.2381, 0.9825, 0.8536], ["O", 0.0866, 0.648, 0.8526], ["Sc", 0.0041, 0.1769, 0.8083], ["O", 0.3469, 0.7999, 0.7902], ["O", 0.8794, 0.3969, 0.6836], ["O", 0.362, 0.8645, 0.6863], ["O", 0.3629, 0.6824, 0.6326], ["Sc", 0.4307, 0.9734, 0.7262], ["Sc", 0.6504, 0.4952, 0.8657], ["O", 0.6412, 0.1504, 0.7286], ["Sc", 0.018, 0.1632, 0.7319], ["Sc", 0.096, 0.8129, 0.8768], ["Sc", 0.347, 0.5046, 0.7146], ["Sc", 0.101, 0.9754, 0.8244], ["O", 0.7767, 0.6867, 0.7962], ["O", 0.8152, 0.1622, 0.9594], ["O", 0.2725, 0.4671, 0.8504], ["O", 0.8315, 0.8325, 0.6805], ["O", 0.5086, 0.6629, 0.6812], ["O", 0.8217, 0.3258, 0.9141], ["Sc", 0.663, 0.5768, 0.7628], ["Sc", 0.3402, 0.5133, 0.6522], ["O", 0.073, 0.8377, 0.7927], ["Sc", 0.4857, 0.8095, 0.9389], ["O", 0.3395, 0.1764, 0.634], ["O", 0.9414, 0.2845, 0.8329], ["O", 0.6603, 0.8193, 0.961], ["O", 0.5449, 0.7056, 0.9115], ["Sc", 0.2778, 0.2016, 0.7686], ["N", 0.0074, 0.6957, 0.6878], ["N", 0.9418, 0.7933, 0.849], ["O", 0.2037, 0.8269, 0.7319], ["O", 0.3277, 0.8099, 0.9132], ["O", 0.8451, 0.6795, 0.633], ["O", 0.6563, 0.5016, 0.9113], ["O", 0.683, 0.512, 0.6778], ["O", 0.7036, 0.4481, 0.7413], ["Sc", 0.1711, 0.6498, 0.9369], ["O", 0.1711, 0.8588, 0.6333], ["O", 0.2053, 0.5132, 0.6832], ["O", 0.9837, 0.6517, 0.9106], ["N", 0.4795, 0.3199, 0.8499], ["O", 0.8457, 0.1757, 0.6375], ["O", 0.0061, 0.1792, 0.6847], ["Sc", 0.8791, 0.3535, 0.7997], ["Sc", 0.8201, 0.5745, 0.7108], ["Sc", 0.43, 0.7095, 0.7645], ["Sc", 0.0102, 0.8406, 0.6572], ["Sc", 0.3619, 0.1581, 0.8785], ["Sc", 0.8608, 0.5156, 0.6532], ["O", 0.5472, 0.8964, 0.7458], ["Sc", 0.6747, 0.6745, 0.657], ["Sc", 0.3262, 0.9771, 0.9334], ["O", 0.3372, 0.5339, 0.7931], ["O", 0.502, 0.4848, 0.9602], ["Sc", 0.024, 0.3578, 0.6609], ["O", 0.675, 0.8396, 0.634], ["O", 0.5951, 0.6201, 0.8484], ["O", 0.3498, 0.3516, 0.6806], ["La", 0.1353, 0.148, 0.9301], ["Sc", 0.1679, 0.7449, 0.7716], ["N", 0.8445, 0.7346, 0.737], ["Sc", 0.5056, 0.8375, 0.6601], ["Sc", 0.9829, 0.3382, 0.9424], ["N", 0.9814, 0.4984, 0.9601], ["N", 0.9589, 0.2501, 0.7689], ["Sc", 0.4813, 0.3174, 0.9342], ["N", 0.4897, 0.1544, 0.9114]]}, "definitions": "The barrier for holes is the channel's valence edge less the insulator's, and that for electrons is the insulator's conduction edge less the channel's. By our own rule, the glass's valence edge passes over one filled level for every 20 anions, which in oxides usually puts it 0.2 to 0.7 eV under the highest, and with nitrogen can put it further. Its conduction edge passes over up to as many empty levels that are spread over fewer than ten atoms.", "run_times": ["r²SCAN and HSE06 on the channel's crystal (4 atoms): 11 s on 16 vCPUs (Intel Xeon).", "melt, quench and vibrations of the glass with PET-MAD, 6 runs (106 atoms): 1,883 to 1,983 s each on 4 vCPUs (AMD EPYC).", "r²SCAN relaxation of the glass in the DFT code, 6 runs (106 atoms): 200 to 492 s each on 16 vCPUs (AMD EPYC, Intel Xeon).", "levels of the glass in the DFT code, once with HSE06 and twice with dielectric-dependent PBE0, 6 runs (106 atoms): 253 to 581 s each on 16 vCPUs (AMD EPYC, Intel Xeon).", "melt and quench of the insulator on the channel with PET-MAD, 10 runs (291 atoms): 718 to 1,603 s each on 16 vCPUs (AMD EPYC, Intel Xeon).", "r²SCAN relaxation of the stack in the DFT code, 10 runs (381 atoms): 400 to 1,155 s each on 16 vCPUs (AMD EPYC, Intel Xeon)."]}